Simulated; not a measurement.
{"formula": "Ca4Sb2O", "space_group": "I4/mmm", "property": "Seebeck coefficient against doping and temperature", "of": {"carriers": "holes"}, "method": {"name": "Boltzmann equation at a constant relaxation time, on HSE06's bands with spin–orbit coupling, as our own script fitted them to its levels and r²SCAN's", "program": "The DFT code and BoltzTraP2 26.3.1", "known_error": "In our only tests with gaps over 1 eV in r²SCAN, on three oxides and TiCoSb, whose gaps reach 2.2 eV, it fell short of all 14 measured coefficients, typically by a third. Our checks add no k-points between the lines that a note describes, so a value can occasionally be off by several times what they show, above all where many bands cross near an edge, as in a supercell."}, "notes": ["Each mass is that of one parabolic band with as many holes and the same conductivity or Seebeck coefficient.", "The values without an axis are for grains of all orientations side by side.", "While one sign of carrier conducts, the coefficient depends on how the relaxation time changes with energy, and not on its length. The second set of values has scattering in proportion to the density of states, which in doped crystals missed measurements by more, nearly always falling short, and sometimes had the wrong sign.", "The highest power factor is sought among the dopings of 10¹⁷ to 10²¹ per cm³ that give the coefficient the carriers' own sign, and leave the Fermi level within 0.5 eV of the gap.", "Doping only moves the Fermi level in the static crystal's bands, which is crude at 10²¹ per cm³. Phonon drag and polarons are left out, and whether the crystal can be so doped or so heated isn't calculated.", "The remaining notes are on the crystal's structure and ground state.", "The gap in r²SCAN+rVV10 is typically 20 to 30% too narrow, by our tests.", "With spin–orbit coupling a gap in r²SCAN+rVV10 is usually too narrow, so it needn't be nearer the real one than the gap without."], "structure": {"cell": {"a": 4.668, "c": 16.212}, "sites": [["Ca", "4c", 0, 0.5, 0], ["Ca", "4e", 0, 0, 0.1651], ["Sb", "4e", 0, 0, 0.3607], ["O", "2a", 0, 0, 0]], "relaxed_in": "r²SCAN+rVV10", "starting_structure": "a measured one from the Crystallography Open Database"}, "values": {"net_doping_per_cm3": [1e+18, 1e+19, 1e+20, 1e+21], "seebeck_coefficient_microvolt_per_K": {"300 K": [423, 231, 82, 21], "600 K": [518, 323, 146, 43], "900 K": [576, 380, 194, 66]}, "seebeck_coefficient_with_scattering_by_density_of_states_microvolt_per_K": {"300 K": [368, 180, 46, -3], "600 K": [459, 264, 93, -3], "900 K": [511, 315, 131, 3]}, "seebeck_coefficient_by_axis_microvolt_per_K": {"a": {"300 K": [422, 231, 82, 22], "600 K": [519, 323, 147, 45], "900 K": [578, 381, 196, 70]}, "c": {"300 K": [425, 233, 82, 17], "600 K": [518, 322, 144, 35], "900 K": [573, 376, 189, 52]}}, "conductivity_over_relaxation_time_1e18_per_ohm_m_s": {"300 K": [0.073, 0.72, 6.4, 38], "600 K": [0.065, 0.65, 6.0, 37], "900 K": [0.058, 0.58, 5.4, 35]}, "conductivity_over_relaxation_time_by_axis_1e18_per_ohm_m_s": {"a": {"300 K": [0.079, 0.78, 6.9, 43], "600 K": [0.071, 0.7, 6.5, 42], "900 K": [0.064, 0.63, 5.9, 40]}, "c": {"300 K": [0.059, 0.59, 5.3, 29], "600 K": [0.054, 0.53, 4.9, 28], "900 K": [0.048, 0.47, 4.4, 26]}}, "undoped_seebeck_coefficient_microvolt_per_K": {"600 K": -235, "900 K": -153}, "undoped_seebeck_coefficient_with_scattering_by_density_of_states_microvolt_per_K": {"600 K": -729, "900 K": -495}, "undoped_seebeck_coefficient_by_axis_microvolt_per_K": {"a": {"600 K": -375, "900 K": -249}, "c": {"600 K": 476, "900 K": 324}}, "undoped_conductivity_over_relaxation_time_1e18_per_ohm_m_s": {"600 K": 7e-06, "900 K": 0.001}, "undoped_conductivity_over_relaxation_time_by_axis_1e18_per_ohm_m_s": {"a": {"600 K": 8.7e-06, "900 K": 0.0012}, "c": {"600 K": 3.4e-06, "900 K": 0.0005}}, "undoped_carriers_of_each_sign_per_cm3": {"600 K": 42000000000000.0, "900 K": 6800000000000000.0}, "fermi_level_below_the_valence_band_top_eV": {"300 K": [-0.06, 0.01, 0.12, 0.44], "600 K": [-0.18, -0.06, 0.1, 0.43], "900 K": [-0.33, -0.14, 0.06, 0.41]}, "conductivity_mass_in_electron_masses": {"300 K": [0.39, 0.39, 0.44, 0.73], "600 K": [0.43, 0.44, 0.47, 0.76], "900 K": [0.48, 0.49, 0.52, 0.8]}, "seebeck_mass_in_electron_masses": {"300 K": [0.58, 0.58, 0.62, 0.69], "600 K": [0.61, 0.61, 0.63, 0.72], "900 K": [0.64, 0.64, 0.65, 0.75]}, "highest_power_factor_over_relaxation_time_1e10_W_per_m_K2_s": {"300 K": 4.8, "600 K": 13, "900 K": 22}, "doping_at_that_power_factor_per_cm3": {"300 K": 4e+19, "600 K": 1e+20, "900 K": 2e+20}, "seebeck_coefficient_at_that_power_factor_microvolt_per_K": {"300 K": 130, "600 K": 141, "900 K": 146}, "gap_of_these_bands_eV": 1.36}, "ground_state": {"method": "r²SCAN+rVV10", "program": "dft", "energy_above_hull_meV_per_atom": 0, "magnetic_order": "none"}, "notes_on_the_results": {"notes": ["The bands are r²SCAN's, corrected by a fit to HSE06's own levels at 47 k-points. Near the edges the fit misses a point that is left out of it by about 3 meV, on average.", "The bands have a gap of 1.36 eV, against a gap of 1.07 eV in r²SCAN with spin–orbit coupling.", "Within 0.3 eV of their top, the valence bands have maxima at Γ (one valley, shared by 2 bands).", "The sums count the calculated bands' states within 1.2 eV of the band edges, with BoltzTraP2's limit on the Fermi function's argument (fd._FD_XMAX) set to 60. For the second set, our script finds the mean squared velocity at each energy in bins of 0.005 meV, on up to eight randomly shifted k-meshes.", "BoltzTraP2 interpolated the bands from 278 k-points that symmetry leaves distinct, and misses further points near the edges by about 1 meV. The crystal's lattice planes lie up to 8.1 Å apart, so each k-point near a band edge was put on a line of 12 across the zone, at right angles to those planes. As a check, the sums were repeated with lines of half as many, and with a Fourier series that is smoother from one line to the next, each time with other random shifts. That changes the given tables of Seebeck coefficients and conductivities by 1% or less, with a coefficient's size taken as at least 86 μV/K and at most 500.", "The undoped values hang on the gap, and the coefficient above all on the assumption that electrons and holes have the same relaxation time. At 600 and 900 K they hold only for a perfect crystal, since a real one's defects can outnumber so few carriers. At 300 K so few carriers cross the gap that they aren't given."]}, "run_times": {"this_property": ["r²SCAN single point, 2 runs (7 atoms): 6 s (75 k-points) and 7 s (243 k-points) on 4 vCPUs (Intel Xeon Platinum 8488C).", "r²SCAN single point with band energies, 5 runs (7 atoms, 75 k-points): from 4 s (bands at 5 k-points) to 8 s (bands at 55 k-points) on 4 vCPUs, summing to 29 s.", "r²SCAN+SOC single point with band energies, 5 runs (7 atoms, 75 k-points): from 9 s (bands at 30 k-points) to 56 s (bands at 88 k-points) on 16 vCPUs, summing to 2.3 min.", "r²SCAN+SOC single point with band energies, 3 runs (7 atoms, 75 k-points): from 10 s (bands at 4 k-points) to 19 s (bands at 13 k-points) on 4 vCPUs (AMD EPYC), summing to 47 s.", "Gaussian-process model of a hybrid's correction to the bands, 3 runs: 1 s each on 4 vCPUs, summing to 3 s.", "HSE06+SOC single point with band energies, 2 runs (7 atoms, 32 k-points, light settings): 80 s (bands at 17 k-points) and 85 s (bands at 22 k-points) on 16 vCPUs (AMD EPYC).", "BoltzTraP2, band interpolation and Boltzmann transport, 3 runs (7 atoms, 8 bands): from 16 s (278 irreducible k-points) to 29 s (204 irreducible k-points) on 4 vCPUs (AMD EPYC), summing to 63 s.", "BoltzTraP2, band interpolation and search for valleys (7 atoms, 8 bands, 107 irreducible k-points): 7 s on 4 vCPUs (AMD EPYC).", "Together these used 92 vCPU-minutes."]}}